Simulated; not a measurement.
{"formula": "Sr3In3Al2", "space_group": "C2/m", "property": "relaxed structure and formation energy", "method": {"name": "r²SCAN", "program": "dft", "known_error": "On alloys and other crystals with few anions or none in our tests, it missed measured formation enthalpies by 0.05 eV per atom and volumes by 1.5% on average. Its competing phases and elements may have used any of our builds. Put on one zero, their energies agreed within 0.13 meV per atom in nine of ten, but about one magnetic run in fifty ended in another state."}, "notes": ["A learned potential took the relaxation's first steps, and DFT finished it. No distortion of lower symmetry was looked for, except any that an order of spins or orbitals brings, so the crystal may be unstable against one.", "The hull is built from a list of measured and predicted phases of these elements, in the same method. Most of those were relaxed by a learned potential and then loosely by DFT, which in a few left the potential's cell as it was.", "The states at the Fermi level are averaged over about 0.1 eV.", "A label such as Sr1 counts that element's sites, in the structure's order.", "The formation energy is relative to fcc Sr (ferromagnetic in r²SCAN, unlike the real metal; the moments lower that metal by about 8 meV per Sr atom), tetragonal In and fcc Al."], "structure": {"cell": {"a": 19.21, "b": 4.301, "c": 5.981, "beta": 98.71}, "sites": [["Sr", "2a", 0, 0, 0], ["Sr", "4i", 0.1502, 0, 0.571], ["In", "2d", 0, 0.5, 0.5], ["In", "4i", 0.36, 0, 0.9318], ["Al", "4i", 0.2362, 0, 0.1334]], "relaxed_in": "r²SCAN", "before_relaxation": {"source": "a calculated one from the Alexandria database", "space_group": "C2/m", "cell": {"a": 19.12, "b": 4.382, "c": 5.94, "beta": 99.15}, "sites": [["Sr", "2a", 0, 0, 0], ["Sr", "4i", 0.151, 0, 0.5728], ["In", "2d", 0, 0.5, 0.5], ["In", "4i", 0.3605, 0, 0.923], ["Al", "4i", 0.236, 0, 0.1357]]}}, "values": {"formation_energy_eV_per_atom": -0.379, "energy_above_hull_meV_per_atom": 107, "cohesive_energy_eV_per_atom": 2.85, "band_gap_eV": 0.0, "states_at_fermi_level_per_eV_per_atom": 0.45, "unenhanced_sommerfeld_coefficient_mJ_per_K2_per_mol_of_atoms": 1.06, "density_g_per_cm3": 4.5, "volume_Å3_per_atom": 30.53, "magnetic_order": "none", "dimensions_of_bonding": 3, "is_polar": false, "nearest_neighbours_Å": {"Al–Al": 2.78, "In–Al": 2.82, "Sr–Al": 3.3, "Sr–In": 3.42}, "neighbours": {"Sr1": "8 In (4 at 3.42 and 4 at 3.68 Å) and 4 Sr (2 at 4.12 and 2 at 4.14 Å)", "Sr2": "4 Al (1 at 3.30, 2 at 3.37 and 1 at 3.52 Å), 6 In (2 at 3.57, 2 at 3.68 and 2 at 3.70 Å) and 2 Sr at 4.12 and 4.14 Å", "In1": "8 Sr (4 at 3.57 and 4 at 3.68 Å)", "In2": "3 Al (2 at 2.82 and 1 at 2.83 Å) and 6 Sr (2 at 3.42, 2 at 3.68 and 2 at 3.70 Å)", "Al": "2 Al at 2.78 Å, 3 In (2 at 2.82 and 1 at 2.83 Å) and 4 Sr (1 at 3.30, 2 at 3.37 and 1 at 3.52 Å)"}, "lowest_mixture_of_other_formulas": [{"formula": "SrAl2", "space_group": "Imma", "share_of_atoms": 0.375, "formation_energy_eV_per_atom": -0.3, "structure_is_from": "the Materials Project"}, {"formula": "SrIn2", "space_group": "P6_3/mmc", "share_of_atoms": 0.375, "formation_energy_eV_per_atom": -0.621, "structure_is_from": "the Materials Project"}, {"formula": "SrIn", "space_group": "Fdd2", "share_of_atoms": 0.25, "formation_energy_eV_per_atom": -0.564, "structure_is_from": "the Materials Project"}], "energy_above_that_mixture_meV_per_atom": 107}, "notes_on_the_results": {"notes": ["Another structure of this formula, one from Alexandria in space group Cmcm, lies 107 meV per atom below the crystal. That structure has a formation energy of −0.486 eV per atom and 29.5 Å³ per atom, and is listed with 16 atoms in its primitive cell. On its own mesh of k-points, that structure's gap is zero in r²SCAN.", "No moments survive from a start with parallel spins."]}, "run_times": {"relaxation_and_ground_state": ["The learned potential PET-MAD, first guess at the structure, which DFT may not use (8 atoms): 14 s on 4 vCPUs (AMD EPYC).", "r²SCAN single point, 3 runs (8 atoms): from 9 s (144 k-points, light settings) to 20 s (144 k-points, spin-polarised, light settings) on 4 vCPUs (Intel Xeon), summing to 44 s.", "r²SCAN single point (8 atoms, 384 k-points): 13 s on 16 vCPUs (Intel Xeon).", "r²SCAN relaxation, 2 runs (8 atoms): 11 s (189 k-points, 6 steps) and 22 s (384 k-points, 7 steps) on 16 vCPUs (Intel Xeon).", "r²SCAN single point with band energies (8 atoms, 200 k-points, bands at 276 k-points): 26 s on 16 vCPUs (Intel Xeon).", "Together these used 23 vCPU-minutes."]}}